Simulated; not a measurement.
{"formula": "Pd5Pt6Cu", "space_group": "Immm", "property": "Bader charges", "method": {"name": "r²SCAN, with Bader's analysis of the density", "program": "our DFT code", "known_error": "In our tests on over 100 crystals, our DFT code's and VASP's mean charges of an element differed by 0.01 e in the median, and by about 0.3 e at most, in perchlorates, where our DFT code's match a calculation with all the electrons."}, "notes": ["A Bader charge is not an oxidation state: in a salt it's usually smaller, and in an alloy it also counts how the atoms share the space.", "Our own script averages the atoms' charges, and gives any maximum of the density on a bond between two like atoms of a non-metal or metalloid to those atoms.", "Electrons between the atoms, as in an electride, count as an atom's unless the density has a maximum there.", "The values leave out spin–orbit coupling."], "structure": {"cell": {"a": 3.889, "b": 7.85, "c": 11.647}, "sites": [["Pd", "2a", 0, 0, 0], ["Pd", "4i", 0, 0, 0.3379], ["Pd", "4j", 0.5, 0, 0.166], ["Pt", "4h", 0, 0.2459, 0.5], ["Pt", "8l", 0, 0.2522, 0.1653], ["Cu", "2d", 0.5, 0, 0.5]], "relaxed_in": "r²SCAN", "starting_structure": "a calculated one from the Alexandria database"}, "values": {"mean_charges_e": {"Pd": 0.12, "Pt": -0.17, "Cu": 0.44}, "mean_basin_volumes_Å3": {"Pd": 13.9, "Pt": 16.3, "Cu": 10.3}}, "ground_state": {"method": "r²SCAN", "program": "our DFT code", "energy_above_hull_meV_per_atom": 13, "magnetic_order": "none"}, "run_times": {"this_property": ["Our DFT code, r²SCAN single point with Bader charges (12 atoms, 540 k-points): 33 s on 16 vCPUs (Intel Xeon)."]}}